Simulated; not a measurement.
{"formula": "C9H16B10N2", "space_group": "P-1", "property": "band gap", "method": {"name": "HSE06, without phonons or spin–orbit coupling, but for the values that name the coupling", "program": "dft", "known_error": "In our tests on crystals of molecules or rare-gas atoms, HSE06's gap was 2 to 4.6 eV narrower than our G₀W₀'s and 3.8 narrower than one measured band gap, though 0.3 above one edge of absorption."}, "notes": ["Coordinates of k are in the reciprocal axes of the conventional cell."], "structure": {"cell": {"a": 7.094, "b": 8.97, "c": 10.859, "alpha": 86.23, "beta": 76.58, "gamma": 77.81}, "sites": [["C", "2i", 0.0454, 0.3297, 0.2685], ["C", "2i", 0.0727, 0.6937, 0.916], ["C", "2i", 0.0749, 0.3238, 0.4597], ["C", "2i", 0.0754, 0.336, 0.1369], ["C", "2i", 0.1326, 0.7021, 0.6555], ["C", "2i", 0.2472, 0.728, 0.8396], ["C", "2i", 0.281, 0.7325, 0.7084], ["C", "2i", 0.3755, 0.9684, 0.2482], ["C", "2i", 0.3909, 0.627, 0.3017], ["H", "2i", 0.0122, 0.0053, 0.355], ["H", "2i", 0.0532, 0.6903, 1.0181], ["H", "2i", 0.0502, 0.6742, 0.2583], ["H", "2i", 0.1304, 0.3268, 0.5438], ["H", "2i", 0.2108, 0.3627, 0.0785], ["H", "2i", 0.1853, 0.9435, 0.0833], ["H", "2i", 0.2462, 0.4098, 0.8033], ["H", "2i", 0.2824, 0.0791, 0.7081], ["H", "2i", 0.3597, 0.7513, 0.8842], ["H", "2i", 0.3377, 0.993, 0.4833], ["H", "2i", 0.3691, 0.0894, 0.2305], ["H", "2i", 0.3768, 0.1094, 0.9548], ["H", "2i", 0.4169, 0.7597, 0.6517], ["H", "2i", 0.3904, 0.5068, 0.3203], ["H", "2i", 0.4241, 0.602, 0.0689], ["H", "2i", 0.4263, 0.3508, 0.5324], ["B", "2i", 0.1612, 0.9156, 0.3231], ["B", "2i", 0.1824, 0.7328, 0.2639], ["B", "2i", 0.2376, 0.7518, 0.413], ["B", "2i", 0.2653, 0.8772, 0.1609], ["B", "2i", 0.3576, 0.9073, 0.401], ["B", "2i", 0.3949, 0.319, 0.7735], ["B", "2i", 0.408, 0.6891, 0.1498], ["B", "2i", 0.4159, 0.1367, 0.7131], ["B", "2i", 0.4729, 0.1547, 0.8617], ["B", "2i", 0.4991, 0.7182, 0.3887], ["N", "2i", 0.111, 0.7036, 0.5311], ["N", "2i", 0.1727, 0.3448, 0.3442]], "relaxed_in": "r²SCAN+rVV10", "starting_structure": "a measured one from the Crystallography Open Database"}, "values": {"band_gap_eV": 4.77, "gap_type": "indirect, but nearly direct", "valence_top_at": "zone-boundary point k = (0, 0, 0.5)", "conduction_bottom_at": "zone-boundary point k = (0, 0.5, 0.5)", "least_direct_gap_eV": 4.79, "least_direct_gap_at": "zone-boundary point k = (0, 0.5, 0.5)", "band_gap_with_spin_orbit_eV": 4.77}, "ground_state": {"method": "r²SCAN+rVV10", "program": "dft", "energy_above_hull_meV_per_atom": 213, "band_gap_eV": 4.02, "magnetic_order": "none"}, "notes_on_the_results": {"notes": ["Spin–orbit coupling doesn't change the gap in r²SCAN on this structure, and so is taken not to change HSE06's."]}, "run_times": {"this_property": ["HSE06 single point with band energies (74 atoms, 12 k-points, bands at 6 k-points): 32 s on 32 vCPUs (Intel Xeon).", "r²SCAN single point, 2 runs (74 atoms): 16 s (18 k-points) and 27 s (72 k-points) on 16 vCPUs (Intel Xeon).", "r²SCAN single point with band energies, 2 runs (74 atoms, 18 k-points): 27 s (bands at 45 k-points) and 29 s (bands at 81 k-points) on 16 vCPUs.", "r²SCAN+SOC single point with band energies (74 atoms, 18 k-points, with a search for the band edges over many further k-points): 41 s on 16 vCPUs (Intel Xeon).", "Together these used 54 vCPU-minutes.", "Of these, the runs added for a study of the band edges with spin–orbit coupling (methods run: r²SCAN, r²SCAN+SOC) used 37 vCPU-minutes.", "A calculation may also rest on runs that weren't added for it."]}}